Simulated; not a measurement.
{"formula": "Cs2AgInCl6", "space_group": "Fm-3m", "property": "an insulator's band gap by Slater's half-occupation idea, a semilocal stand-in for GW", "method": {"name": "the DFT-1/2 method, starting from the crystal as relaxed in r²SCAN+rVV10", "program": "VASP 6.6.1; Quantum ESPRESSO 7.5 for the free atoms' tabulated potentials", "run_in": "PBEsol-1/2", "in_general": "Ferreira, Marques and Teles's method (2008) adds to PBEsol the change in an atom's potential on losing half an electron, cut off to give the widest gap. It is self-consistent, without spin–orbit coupling. Quantum ESPRESSO's atomic code gives that change in the potential, and VASP the levels. Our own scripts trim the change, add it to the PAW data, choose the shells and radii, and find the band edges.", "caveats": ["Its base functional and its rule for d shells were kept here partly because the alternatives overshot measured gaps further, and this crystal may have been among those compared."]}, "notes": ["In plain PBEsol, the valence top's projection on the atoms' orbitals is 49% Ag d and 47% Cl p. Half an electron was taken from each of Ag 4d and Cl 3p."], "values": {"band_gap_in_PBEsol-1/2_in_eV": 2.57, "excess_of_the_least_direct_gap_over_the_band_gap_in_PBEsol-1/2_in_eV": 0}, "structure": {"cell": {"a": 10.423}, "sites": [["Cs", "8c", 0.25, 0.25, 0.25], ["Ag", "4a", 0, 0, 0], ["In", "4b", 0.5, 0.5, 0.5], ["Cl", "24e", 0.2576, 0, 0]], "relaxed_in": "r²SCAN+rVV10", "starting_structure": "a measured one from the Crystallography Open Database"}, "notes_on_the_results": {"notes": ["Band gap in PBEsol-1/2, by VASP, on the structure that r²SCAN+rVV10 gave: 2.57 eV, direct, at Γ.", "The radii were scanned on a coarser k-mesh, where plain PBEsol gives a gap of 0.85 eV. With Ag 4d's potential cut off at 1.13, 1.32 and 1.54 Å, the gap is 2.46, 2.56 and 2.44 eV, against 1.35 without it, so 1.31 Å was taken, at the peak of a curve through those. With Cl 3p's potential cut off at 1.36, 1.60 and 1.87 Å, the gap is 2.44, 2.56 and 2.42 eV, against 1.45 without it, so 1.59 Å was taken, at the peak of a curve through those.", "With the correction, the projection is 48% Ag d and 48% Cl p at the valence top, and 56% In s, 13% Ag s, 13% Cl s and 11% Cl p at the conduction bottom.", "Band gap in r²SCAN+rVV10 itself, by our DFT code in the ground state: 1.54 eV, direct, at Γ."]}, "run_times": {"this_calculation": ["VASP, PBEsol-1/2 ground state and band-edge search, with the coarser runs that choose the correction (10 atoms, 3×3×3 k-mesh): 3.7 min on 16 vCPUs (AMD EPYC)."]}}